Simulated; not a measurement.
{"case": "In in place of Ge or Si at the interface of Ti₅Si₃(0001) on Si₀.₅Ge₀.₅(111)", "method": "The results below are calculated by density functional theory, and not measured. Each follows the name of its functional. The learned potential PET-MAD relaxed 317 starting structures. From its lowest and displacements of the best, r²SCAN in our DFT code (PAW, 500 eV, Gaussian smearing of 0.1 eV) relaxed 25 to 0.02 eV/Å on a shifted 3×3 k-mesh, and gave the listed sites' values on 6×6. The slab has a dipole correction. Its two ends are held, at the distance that PET-MAD's relaxation or else the clean cell gave, unless r²SCAN's stress across it was over 0.3 GPa and so reset that. HSE06, also in our DFT code, ran on the whole cell at r²SCAN's structures. Its value is its difference from r²SCAN on 4×4, added to r²SCAN's. Taking that on 3×3 instead moves the energies and shifts that are given by up to 0.01 eV. For 4 of HSE06's sites our DFT code warned that a state with a gap or unpaired electrons might lie lower, which wasn't pursued. Band edges are the bulk crystal's in the same functional, placed in the cell by the potential at its atoms. For the lower density, only each region's lowest site, and any undistorted rival of a distorted one, were relaxed again by r²SCAN in a wider cell, with spin where they had it and values on 3×3. The meshes leave a change of under about 0.03 eV between the densities unresolved. A site has spin only where a moment is given. Nothing has spin–orbit coupling.", "check_against_measurements": "This method failed its check against measurements: r²SCAN missed 14 segregation and partition energies at silicides and germanides by 0.46 eV (root mean square), against 0.28 eV for guessing zero, though nearly all of those rest on one study each and about half weren't at equilibrium. Its shifts at the lowest site missed 22 measured changes in the effective barrier, mostly at unknown densities of dopant, by 0.26 eV, against 0.29 eV for guessing no change, and had the right sign for only 11 of the 15 that were 0.1 eV or more. No measurement tested the segregation energy from the semiconductor's interior, which site is lowest, the barriers themselves, or any value in HSE06 or at the lower density.", "numerical_checks": "In 24 cases at contacts, r²SCAN single points in VASP came within 0.08 eV of our DFT code's for one segregation energy each and any shift, and a finer k-mesh moved those by up to 0.04 eV. A longer search found no lower site for that energy but for a form of Se in Si that only a dense sheet can take. A slab thinner by a fifth moved four dopants' energies at one contact by up to 0.07 eV from the semiconductor's interior and 0.13 eV from the metal's.", "limits": "This is one ordered interface at 0 K, with one dopant atom in each cell. It has no steps, dislocations, vacancies, clusters or second phases, which can dominate a real sample, and nothing tests whether so much of the dopant would dissolve.", "interface": "Calculated figures here are r²SCAN's, unless another method is named. Ti₅Si₃ (Mn₅Si₃ type, space group P6_3/mcm, with a = 7.45 and c = 5.11 Å before straining) is laid with its (0001) face on Si₀.₅Ge₀.₅(111), and its [−1 0 1 0] direction along the semiconductor's [1 1 −2]. The semiconductor has r²SCAN's own lattice, and the contact is strained to fit it, by +5.4% both along that direction and across it. That leaves it under a mean tension of 11.2 GPa, which a relaxed film lacks. That stress lowers a dopant's energy inside the contact by about 0.35 eV for each 5 Å³ that it adds, and does the opposite for one that shrinks the crystal. This orientation was picked because it fits a small cell, and needn't be the one in which a real film grows. The SiGe is an ordered stand-in for the random alloy, in which every atom has two Si and two Ge neighbours. The Si₀.₅Ge₀.₅ ends in a plane of 2 Ge and 1 Si (a whole one has 4). The next plane has 3 Ti and 3 Si, and the one over it 2 Ti and 1 Si. At the interface, 1 Si lies off the contact's own sites, and is counted with it. The bonds from the semiconductor to the contact, up to 1.2 times the sum of the covalent radii, are 7 Ge–Ti of 2.62 to 3.10 Å, 5 Si–Ti of 2.62 to 2.94 Å, 3 Ge–Si of 2.55 to 2.77 Å and 1 Si–Si of 2.38 Å. The slab has 30 Å of the semiconductor under 15 Å of the contact. The contact's far face is held on the strained crystal's sites, and is bare. The clean slab is calculated without spin, though r²SCAN would give the contact moments of up to 0.6 μB an atom. Hydrogen closes every bond of the semiconductor's far face. The learned potential PET-MAD searched over where each crystal ends and how the two lie, with single atoms of Ti and Si added or removed, and r²SCAN relaxed 9 of its lowest structures. The lowest that stayed abrupt was taken. Short anneals with that potential then found no lower arrangement of the same atoms. The search may have missed a lower structure, and kept only abrupt ones, so any mixing or further reaction of the two crystals is left out. The structure wasn't compared with a measured one.", "definitions": "The segregation energy is that of the cell with In on the lowest site found at the interface, less that with it on the lowest found in one side's interior, both in place of Ge or Si. It is negative where the dopant prefers the interface, which reaches from about 4.2 Å under the boundary to 4.1 Å over it. The boundary is the height at which Si₀.₅Ge₀.₅, below, meets Ti₅Si₃. The energies in sites count from that lowest site at the interface. Every cell is neutral and has one dopant, so in an interior too the dopants form a sheet. Its carriers can pass to the other side, 1 to 2 nm away, so that reference isn't a bulk crystal's at a set Fermi level. The shift is the doped cell's barrier for electrons less the clean cell's, from the electrostatic potential at the deep atoms of each side, so that it includes any band bending in the first 1 to 2 nm. The barrier for holes changes by as much the other way. A barrier lies between the Fermi level and a band edge of bulk Si₀.₅Ge₀.₅, and is negative where the Fermi level is in that band. In was also tried in place of Ti or as an interstitial, with DFT only where the potential put that near the lowest. Sites that replace different atoms are compared at the chemical potentials that the crystals Si, Ge and Ti₅Si₃ set.", "warnings": ["In r²SCAN the fit leaves Ti₅Si₃ under a mean tension of 11.2 GPa, which can move a misfitting dopant's energy there by tenths of an eV from a relaxed film's.", "Some of these results are doubtful; see the notes after them."], "dopant_density_in_1e14_per_cm2": 1.88, "segregation_energy_eV": {"from the interior of Si₀.₅Ge₀.₅": {"r2SCAN": -1.42, "HSE06": -1.55}, "from the interior of Ti₅Si₃": {"r2SCAN": -1.77, "HSE06": -1.82}}, "electron_barrier_shift_eV": {"r2SCAN": 0.06, "HSE06": 0.07}, "lowest_site_at_the_interface": {"relaxed_in": "r2SCAN", "place": "the second atomic layer of Si₀.₅Ge₀.₅", "sort": "in place of Si", "height_over_the_boundary_A": -1.5, "neighbours": "1 Si at 2.59 Å, 2 Ge at 2.80 to 2.96 Å and 2 Ti at 2.90 to 3.01 Å", "replaces_atom": 73}, "partition_energy_eV": {"inside Ti₅Si₃ less inside Si₀.₅Ge₀.₅": {"r2SCAN": 0.35, "HSE06": 0.27}}, "barriers_eV": {"r2SCAN": {"clean": {"for electrons": 0.47, "for holes": 0.13}, "doped": {"for electrons": 0.53, "for holes": 0.07}}, "HSE06": {"clean": {"for electrons": 0.62, "for holes": 0.3}, "doped": {"for electrons": 0.69, "for holes": 0.23}}}, "at_a_lower_density_in_r2SCAN": {"dopant_density_in_1e14_per_cm2": 0.63, "segregation_energy_eV": {"from the interior of Si₀.₅Ge₀.₅": -1.29, "from the interior of Ti₅Si₃": -1.64}, "electron_barrier_shift_eV": 0.02, "neighbours_at_the_interface": "1 Si at 2.57 Å, 2 Ge at 2.80 to 2.92 Å and 2 Ti at 2.89 to 3.00 Å"}, "over_all_sorts_of_site_in_r2SCAN": {"lowest_sort": {"at the interface": "in place of Si", "inside Si₀.₅Ge₀.₅": "in place of Si", "inside Ti₅Si₃": "in place of Ti"}, "segregation_energy_eV": {"from the interior of Si₀.₅Ge₀.₅": -1.42, "from the interior of Ti₅Si₃": -0.69}, "electron_barrier_shift_eV": 0.06}, "sites": [{"relaxed_in": "r2SCAN", "place": "the interior of Si₀.₅Ge₀.₅", "sort": "in place of Ge", "height_over_the_boundary_A": -16.6, "neighbours": "2 Si at 2.52 to 2.53 Å and 2 Ge at 2.55 to 2.56 Å", "replaces_atom": 34, "counts_as_the_interface": false, "energy_eV": {"r2SCAN": 1.5}, "raises_the_upper_ends_levels_against_the_lowers_by_eV": {"r2SCAN": -0.21}}, {"relaxed_in": "r2SCAN", "place": "the interior of Si₀.₅Ge₀.₅", "sort": "in place of Si", "height_over_the_boundary_A": -16.6, "neighbours": "2 Si at 2.53 to 2.54 Å and 2 Ge at 2.56 to 2.57 Å", "replaces_atom": 36, "counts_as_the_interface": false, "energy_eV": {"r2SCAN": 1.42, "HSE06": 1.55}, "raises_the_upper_ends_levels_against_the_lowers_by_eV": {"r2SCAN": -0.15}}, {"relaxed_in": "r2SCAN", "place": "the sixth atomic layer of Si₀.₅Ge₀.₅", "sort": "in place of Si", "height_over_the_boundary_A": -7.9, "neighbours": "2 Si at 2.54 Å and 2 Ge at 2.55 to 2.57 Å", "replaces_atom": 45, "counts_as_the_interface": false, "energy_eV": {"r2SCAN": 1.34}, "raises_the_upper_ends_levels_against_the_lowers_by_eV": {"r2SCAN": -0.19}}, {"relaxed_in": "r2SCAN", "place": "the third atomic layer of Si₀.₅Ge₀.₅", "sort": "in place of Ge", "height_over_the_boundary_A": -3.6, "neighbours": "2 Si at 2.52 to 2.53 Å and 3 Ge at 2.62 to 2.95 Å", "replaces_atom": 77, "counts_as_the_interface": true, "energy_eV": {"r2SCAN": 0.78, "HSE06": 0.8}, "electron_barrier_shift_eV": {"r2SCAN": 0.07, "HSE06": 0.13}}, {"relaxed_in": "r2SCAN", "place": "the second atomic layer of Si₀.₅Ge₀.₅", "sort": "in place of Si", "height_over_the_boundary_A": -1.5, "neighbours": "1 Si at 2.59 Å, 2 Ge at 2.80 to 2.96 Å and 2 Ti at 2.90 to 3.01 Å", "replaces_atom": 73, "counts_as_the_interface": true, "energy_eV": {"r2SCAN": 0.0, "HSE06": 0.0}, "electron_barrier_shift_eV": {"r2SCAN": 0.06, "HSE06": 0.07}}, {"relaxed_in": "r2SCAN", "place": "the second atomic layer of Si₀.₅Ge₀.₅", "sort": "in place of Ge", "height_over_the_boundary_A": -1.5, "neighbours": "2 Ge at 2.59 to 2.79 Å, 1 Si at 2.76 Å and 1 Ti at 2.80 Å", "replaces_atom": 75, "counts_as_the_interface": true, "energy_eV": {"r2SCAN": 0.49}, "electron_barrier_shift_eV": {"r2SCAN": -0.07}}, {"relaxed_in": "r2SCAN", "place": "the second atomic layer of Si₀.₅Ge₀.₅", "sort": "in place of Ge", "height_over_the_boundary_A": -1.4, "neighbours": "2 Si at 2.61 to 2.85 Å, 2 Ge at 2.64 to 2.85 Å and 1 Ti at 2.86 Å", "replaces_atom": 82, "counts_as_the_interface": true, "energy_eV": {"r2SCAN": 0.35}, "electron_barrier_shift_eV": {"r2SCAN": -0.03}}, {"relaxed_in": "r2SCAN", "place": "the first atomic layer of Si₀.₅Ge₀.₅", "sort": "in place of Ge", "height_over_the_boundary_A": -0.8, "neighbours": "3 Si at 2.58 to 2.81 Å, 1 Ge at 2.67 Å and 3 Ti at 2.94 to 3.25 Å", "replaces_atom": 74, "counts_as_the_interface": true, "energy_eV": {"r2SCAN": 0.61}, "electron_barrier_shift_eV": {"r2SCAN": -0.01}}, {"relaxed_in": "r2SCAN", "place": "the interior of Ti₅Si₃", "sort": "in place of Ti", "height_over_the_boundary_A": 8.4, "neighbours": "5 Si at 2.81 to 3.21 Å and 10 Ti at 3.15 to 3.43 Å", "replaces_atom": 110, "counts_as_the_interface": false, "energy_eV": {"r2SCAN": 0.69}}, {"relaxed_in": "r2SCAN", "place": "the interior of Ti₅Si₃", "sort": "in place of Si", "height_over_the_boundary_A": 8.5, "neighbours": "9 Ti at 2.81 to 2.91 Å", "replaces_atom": 114, "counts_as_the_interface": false, "energy_eV": {"r2SCAN": 1.77, "HSE06": 1.82}}], "change_in_an_electrons_potential_energy": {"about": "In r²SCAN, with the dopant on that lowest site: the median over the other atoms in slices of 4 Å, against the deep atoms of Si₀.₅Ge₀.₅.", "height_over_the_boundary_A": [-30, -27, -23, -18, -14, -11, -6, -2, 2, 6, 10, 14], "eV": [0.0, 0.0, 0.0, 0.0, 0.0, 0.0, 0.0, -0.02, -0.04, -0.06, -0.06, -0.06]}, "structures": {"about": "Cartesian positions in Å, both relaxed in r²SCAN. The doped one has the lowest site at the interface, and began from PET-MAD's relaxed structure. Atoms count from 1.", "cell": [[3.9236, 6.7959, 0.0], [-7.8472, 0.0, 0.0], [0.0, 0.0, 60.7639]], "boundary_z": 38.28, "held_atoms": [1, 2, 3, 4, 13, 14, 15, 16, 25, 26, 27, 28, 131, 132, 133, 134, 135, 136, 137, 138], "clean": ["Si -3.925 4.602 8.063", "Ge -1.963 3.435 8.769", "Ge -1.963 1.110 8.037", "Si -0.001 0.017 8.863", "Si 0.001 0.054 11.219", "Ge -1.961 5.701 11.991", "Ge -1.964 3.386 11.210", "Si -0.003 2.272 12.037", "Si 0.000 2.311 14.403", "Ge -5.886 1.172 15.193", "Ge -1.965 5.651 14.429", "Si -0.003 4.526 15.238", "Si -0.001 4.602 8.062", "Ge 1.960 3.435 8.769", "Ge -5.887 1.110 8.037", "Si -3.925 0.017 8.862", "Si -3.923 0.054 11.218", "Ge 1.962 5.701 11.991", "Ge -5.888 3.386 11.210", "Si -3.927 2.272 12.035", "Si -3.924 2.310 14.402", "Ge -1.963 1.172 15.194", "Ge 1.958 5.651 14.429", "Si -3.927 4.526 15.235", "H -3.925 4.667 6.569", "H -1.963 1.046 6.500", "H -0.001 4.667 6.569", "H -5.888 1.046 6.500", "Si -0.001 4.568 17.606", "Ge 1.962 3.433 18.399", "Ge -5.889 1.119 17.632", "Si -0.004 6.786 18.439", "Si -3.925 0.032 20.810", "Ge 1.962 5.694 21.603", "Ge -5.888 3.380 20.836", "Si -3.928 2.251 21.643", "Si -3.925 2.294 24.014", "Ge -1.960 1.160 24.802", "Ge 1.960 5.640 24.041", "Si -3.930 4.511 24.857", "Si -3.928 4.553 27.234", "Ge -1.956 3.418 28.010", "Ge -1.960 1.107 27.238", "Si -3.928 6.778 28.063", "Si 0.001 0.027 30.443", "Ge -1.943 5.681 31.192", "Ge -1.951 3.361 30.449", "Si -0.014 2.236 31.330", "Si -3.924 4.567 17.602", "Ge -1.964 3.433 18.399", "Ge -1.966 1.119 17.632", "Si -3.928 6.785 18.433", "Si -0.001 0.031 20.802", "Ge -1.966 5.693 21.603", "Ge -1.967 3.380 20.836", "Si -0.005 2.250 21.631", "Si -0.002 2.292 23.998", "Ge -5.892 1.159 24.799", "Ge -1.970 5.639 24.042", "Si -0.005 4.508 24.833", "Si -0.001 4.550 27.199", "Ge 1.948 3.412 28.014", "Ge -5.897 1.105 27.233", "Si -0.007 6.773 28.014", "Si -3.925 0.025 30.373", "Ge 1.943 5.676 31.170", "Ge -5.909 3.349 30.455", "Si -3.924 2.236 31.218", "Si -0.021 2.264 33.738", "Ge -5.853 1.143 34.424", "Ge -1.909 5.637 33.627", "Si 0.007 4.500 34.562", "Si 0.105 4.795 36.967", "Ge -5.733 3.351 37.549", "Ge -5.653 0.936 36.883", "Si -3.915 2.264 33.576", "Ge -2.017 1.100 34.472", "Ge 1.905 5.627 33.595", "Si -3.932 4.529 34.270", "Si -3.913 4.677 36.593", "Ge -1.986 3.378 37.223", "Ge -2.347 0.851 36.961", "Si -0.076 0.141 37.522", "Ti -5.255 2.636 40.262", "Ti -1.227 0.363 40.229", "Ti -0.185 6.680 38.833", "Ti -3.491 4.781 39.179", "Ti -2.377 6.594 41.858", "Ti -2.340 3.151 41.785", "Ti 0.672 4.854 41.817", "Si -6.628 0.625 39.458", "Si -2.849 2.185 39.390", "Si 1.766 4.957 39.509", "Si 0.238 2.172 41.691", "Si -3.673 0.791 41.615", "Si -4.486 4.864 41.666", "Ti -1.328 0.348 42.931", "Ti -5.258 2.598 42.937", "Ti -0.344 3.162 44.219", "Ti -0.332 6.615 44.209", "Ti -3.324 4.878 44.217", "Si -6.806 0.755 44.251", "Si -2.872 2.215 44.225", "Si 1.743 4.875 44.243", "Si -1.313 4.951 40.336", "Ti -0.216 3.097 39.137", "Ti -5.260 2.613 45.488", "Ti -1.337 0.346 45.482", "Ti -2.333 6.601 46.741", "Ti -2.334 3.150 46.738", "Ti 0.657 4.875 46.744", "Si 0.196 2.221 46.737", "Si -3.729 0.731 46.738", "Si -4.404 4.877 46.739", "Ti -1.334 0.346 47.997", "Ti -5.255 2.608 50.495", "Ti -5.261 2.609 47.998", "Ti -1.335 0.343 50.497", "Ti -0.341 3.158 49.259", "Ti -0.341 6.595 49.258", "Ti -3.322 4.875 49.257", "Ti -2.324 6.590 51.761", "Ti -2.325 3.153 51.758", "Ti 0.651 4.871 51.759", "Si -6.793 0.735 49.250", "Si -2.866 2.221 49.243", "Si 1.731 4.875 49.248", "Si 0.204 2.212 51.788", "Si -3.722 0.736 51.789", "Si -4.403 4.874 51.788", "Ti -1.332 0.343 53.008", "Ti -5.255 2.608 53.008", "Ti -0.336 3.149 54.264", "Ti -0.336 6.598 54.264", "Ti -3.323 4.874 54.264", "Si -6.786 0.730 54.264", "Si -2.863 2.222 54.264", "Si 1.730 4.874 54.264"], "doped": ["Si -3.925 4.602 7.841", "Ge -1.963 3.435 8.548", "Ge -1.963 1.110 7.816", "Si -0.001 0.017 8.642", "Si 0.005 0.046 10.997", "Ge -1.957 5.691 11.769", "Ge -1.960 3.377 10.988", "Si 0.001 2.262 11.815", "Si 0.007 2.293 14.181", "Ge -5.878 1.154 14.971", "Ge -1.958 5.634 14.207", "Si 0.004 4.508 15.014", "Si -0.001 4.602 7.841", "Ge 1.960 3.435 8.548", "Ge -5.887 1.110 7.816", "Si -3.925 0.017 8.641", "Si -3.919 0.046 10.996", "Ge 1.966 5.691 11.769", "Ge -5.884 3.377 10.988", "Si -3.922 2.262 11.814", "Si -3.917 2.293 14.180", "Ge -1.955 1.153 14.971", "Ge 1.966 5.634 14.206", "Si -3.920 4.508 15.013", "H -3.925 4.667 6.348", "H -1.963 1.046 6.279", "H -0.001 4.667 6.347", "H -5.888 1.046 6.279", "Si 0.009 4.542 17.381", "Ge 1.971 3.406 18.176", "Ge -5.879 1.093 17.410", "Si 0.006 6.758 18.214", "Si -3.913 -0.005 20.585", "Ge 1.973 5.657 21.382", "Ge -5.878 3.345 20.612", "Si -3.916 2.214 21.412", "Si -3.911 2.249 23.780", "Ge -1.951 1.114 24.577", "Ge 1.972 5.594 23.820", "Si -3.915 4.461 24.629", "Si -3.912 4.492 27.004", "Ge -1.944 3.357 27.796", "Ge -1.952 1.051 27.012", "Si -3.910 6.722 27.806", "Si 0.022 -0.034 30.170", "Ge -1.953 5.613 30.963", "Ge -1.938 3.288 30.238", "Si 0.008 2.150 31.092", "Si -3.915 4.542 17.381", "Ge -1.953 3.407 18.175", "Ge -1.956 1.093 17.410", "Si -3.917 6.758 18.213", "Si 0.011 -0.004 20.583", "Ge -1.952 5.656 21.382", "Ge -1.954 3.345 20.611", "Si 0.007 2.214 21.412", "Si 0.011 2.248 23.781", "Ge -5.873 1.115 24.572", "Ge -1.954 5.594 23.821", "Si 0.009 4.463 24.620", "Si 0.013 4.496 26.992", "Ge 1.967 3.355 27.799", "Ge -5.874 1.053 27.005", "Si 0.007 6.719 27.811", "Si -3.912 -0.041 30.180", "Ge 1.986 5.623 30.934", "Ge -5.886 3.288 30.244", "Si -3.910 2.172 31.033", "Si 0.002 2.163 33.494", "Ge -5.833 1.054 34.234", "Ge -1.930 5.558 33.397", "Si 0.039 4.426 34.168", "In 0.134 4.926 36.711", "Ge -5.629 3.070 37.700", "Ge -5.689 0.713 36.684", "Si -3.895 2.192 33.405", "Ge -1.992 1.029 34.294", "Ge 1.966 5.574 33.353", "Si -3.926 4.446 34.160", "Si -3.966 4.527 36.531", "Ge -2.046 3.250 37.232", "Ge -2.302 0.783 36.795", "Si -0.079 0.036 37.442", "Ti -5.258 2.637 40.295", "Ti -1.250 0.356 40.252", "Ti -0.224 6.826 38.878", "Ti -3.536 4.741 39.140", "Ti -2.388 6.637 41.834", "Ti -2.317 3.201 41.780", "Ti 0.663 4.890 41.777", "Si -6.690 0.658 39.421", "Si -2.821 2.202 39.426", "Si 1.722 4.977 39.427", "Si 0.227 2.200 41.684", "Si -3.682 0.824 41.636", "Si -4.491 4.890 41.666", "Ti -1.329 0.371 42.933", "Ti -5.261 2.623 42.933", "Ti -0.342 3.181 44.217", "Ti -0.338 6.634 44.207", "Ti -3.338 4.901 44.213", "Si -6.805 0.775 44.248", "Si -2.876 2.237 44.216", "Si 1.735 4.896 44.225", "Si -1.334 5.016 40.279", "Ti -0.220 3.155 39.125", "Ti -5.260 2.633 45.488", "Ti -1.339 0.366 45.478", "Ti -2.336 6.618 46.737", "Ti -2.336 3.166 46.737", "Ti 0.655 4.892 46.738", "Si 0.193 2.238 46.733", "Si -3.732 0.747 46.736", "Si -4.403 4.894 46.738", "Ti -1.336 0.361 47.994", "Ti -5.256 2.615 50.492", "Ti -5.263 2.623 47.997", "Ti -1.336 0.349 50.495", "Ti -0.343 3.168 49.256", "Ti -0.343 6.608 49.254", "Ti -3.326 4.884 49.255", "Ti -2.326 6.596 51.759", "Ti -2.326 3.158 51.759", "Ti 0.650 4.876 51.759", "Si -6.795 0.745 49.249", "Si -2.867 2.232 49.242", "Si 1.728 4.886 49.245", "Si 0.203 2.216 51.787", "Si -3.723 0.740 51.788", "Si -4.404 4.878 51.787", "Ti -1.332 0.343 53.008", "Ti -5.255 2.608 53.008", "Ti -0.336 3.149 54.264", "Ti -0.336 6.598 54.264", "Ti -3.323 4.874 54.264", "Si -6.786 0.730 54.264", "Si -2.863 2.222 54.264", "Si 1.730 4.874 54.264"]}, "notes_on_the_results": {"warnings": ["Inside Ti₅Si₃, r²SCAN puts In 1.08 eV lower in place of Ti, so the main value from there isn't counted from its lowest site."]}, "run_times": ["r²SCAN relaxation in our DFT code, 26 runs (138 to 139 atoms): 247 to 550 s each on 16 vCPUs (AMD EPYC, Intel Xeon).", "search of the dopant's sites with the learned potential PET-MAD (138 atoms): 487 s on 16 vCPUs (AMD EPYC).", "r²SCAN single point in our DFT code, 28 runs (2 to 138 atoms): 5 to 637 s each on 16 vCPUs (AMD EPYC).", "HSE06 single point in our DFT code, 5 runs (138 atoms): 402 to 712 s each on 60 vCPUs (AMD EPYC, Intel Xeon).", "HSE06 single point in our DFT code, 5 runs (138 atoms): 325 to 389 s each on 32 vCPUs (AMD EPYC).", "HSE06 single point in our DFT code, 2 runs (2 atoms): 6 to 7 s each on 16 vCPUs (AMD EPYC).", "r²SCAN relaxation in our DFT code, 3 runs (414 atoms): 837 to 1,322 s each on 32 vCPUs (AMD EPYC).", "r²SCAN single point in our DFT code, 4 runs (414 atoms): 436 to 999 s each on 60 vCPUs (Intel Xeon).", "run in our DFT code that needed a larger machine (414 atoms): 1,316 s on 32 vCPUs (AMD EPYC).", "r²SCAN relaxation in our DFT code (414 atoms): 1,433 s on 60 vCPUs (Intel Xeon).", "r²SCAN band edges of a bulk crystal in our DFT code, 2 runs (4 atoms): 8 to 9 s each on 16 vCPUs (AMD EPYC).", "HSE06 band edges of a bulk crystal in our DFT code (4 atoms): 20 s on 16 vCPUs (AMD EPYC)."]}